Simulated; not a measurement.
{"title": "A matched pair for the selective deposition of HfO₂: Hf(MeCp)₂Me(OMe), with no inhibitor, on Cu(111) and on dried SiO₂", "precursor": "Hf(MeCp)₂Me(OMe) [methoxo(methyl)bis(methylcyclopentadienyl)hafnium]", "series": ["Selective deposition: each precursor, with no inhibitor, on two surfaces. The first is bare Cu(111), and the second is dried amorphous SiO₂, with strained, exposed Si and 1.4 free OH per nm²", "Selective deposition: Hf(MeCp)₂Me(OMe) [methoxo(methyl)bis(methylcyclopentadienyl)hafnium], with no inhibitor, on two surfaces. The first is bare Cu(111), and the second is each member in turn"], "method": "Plane-wave PAW DFT, on periodic slabs. Learned potentials quenched any glass and proposed the poses and paths, and r²SCAN+rVV10 refined the lowest, so it gives the structures, bond lengths and charges. The other functionals' energies are single points on those structures, with hybrids only where the slab has a gap. A lower pose or path may exist, and only a few sorts of first reaction were searched.", "known_errors": "Such calculations failed our test of whether they predict a measured selectivity. A kinetic rule, which we fixed beforehand, turned their energies into a call of growth on one surface, on the other, or with no selectivity. It was right for 22 of 50 published cases (44%), where always saying “no selectivity” is right for 25. Of the 25 selective cases it got 6 and had 3 backwards, and it called 9 of the other 25 selective. Where all the functionals agreed it was right for 19 of 38. On 24 further cases it got 11, as does that same guess. This tests the slabs, the energies and that rule together, and says nothing of any one energy's accuracy. The simpler comparisons of rates that are given here weren't tested themselves, and neither they nor the methods' agreement should be read as a forecast of whether or where a film grows. Each surface is one small, ideal patch, which is taken to stay as it is. A rate is that of the most reactive site that was found, however scarce, so a face with few such sites can seem as reactive as one with many. Steps, grain boundaries, dirt, later reactions, the precursor's decomposition in the gas and the growth of nuclei are left out, so a ratio of first steps' rates isn't a film's selectivity. This method's transition states missed our check against measurements: r²SCAN+rVV10 put 18 of 19, mostly of small molecules on silicon and metals, lower against the gas than experiments do, and was off by 0.38 eV on average (76% of their mean size, or 3.7 decades in a rate at 250 °C), and rev-vdW-DF2 by 0.30 eV (59%). A second check judged r²SCAN+rVV10's mean errors by pass marks that we fixed beforehand. Its measurements are mostly of small molecules, and its desorptions mostly of weakly bound ones, near 200 K. The 55 free-energy barriers to desorption from metals were 22% off, mostly too high, which passes, but is no better than guessing one value for all (rev-vdW-DF2 was 30% off, mostly too low, and misses). Without Au and Ag r²SCAN+rVV10's error is 32%, which would miss. The 31 on bare oxides and graphite were 18% off, which passes (rev-vdW-DF2 was 29% off, and misses). The 20 prefactors of desorption were 1.5 decades off, mostly too high, which only just passes, but is no better than guessing one value for all. The 16 free-energy barriers to a first reaction on metals were 26% off, mostly too low, which misses (rev-vdW-DF2 was 26% off, mostly too low, and misses). The 14 free-energy barriers to a layer's decomposition on metals were 51% off, mostly too high, which misses, and is no better than guessing one value for all (rev-vdW-DF2 was 50% off, and misses). The worst was four times too high, in a perfect layer that left its fragments no free site, and 3 more layers gave no value. The 10 chances that a precursor reacts at a collision were 4.2 decades off, too high in 8, which misses, and is no better than guessing one value for all (rev-vdW-DF2 was 4.0 decades off, too high in 8, and misses). About half of those references are our estimates from the dose that saturates a face, whereas the calculation is for its best site. The 12 chances that H₂ or CH₄ reacts at a collision with a metal were 1.6 decades off, too high in 12, which passes (rev-vdW-DF2 was 1.0 decades off, too high in 10, and passes). The 43 full layers' densities were 27% off, which misses. On metals the outcome was right for 42 of 43 molecules that react on heating, and 18 of 27 that leave whole, which misses. Another 5 of its slowest cases hadn't ended. No rate was checked for a precursor of Mo, Ru or Hf, on a native oxide, or for any precursor on a layer. The dried SiO₂ slab isn't in its lowest form. The values here count from the slab as it was prepared, unless they say otherwise. ", "definitions": "Energies are electronic ones, in eV, with no zero-point term. A binding energy, a top and a reaction energy count from the surface and the molecule apart, and are negative where they lie lower. A reaction's top is its highest saddle, or what stands in for one, and its products may lie higher still. Its barrier is that top above the whole molecule's bound state, as it's given. No barrier was searched between that state and the gas or a path's start, so the desorption barrier is taken as the binding's size. A reaction's values are those of the site where its path was followed, and its product may lie lower at another. A table of the fastest reaction's rates takes each method's own fastest at each temperature. A star marks what is bound to the surface, and ·H a molecule or ligand that has taken up a hydrogen.", "rates": {"about": "Rates are by transition-state theory, from each named method's energies on r²SCAN+rVV10's structures, with a value for each temperature. The spread is the range of the methods' logarithms. rev-vdW-DF2 and optB88-vdW are close kin, so their agreement shows little. Gases are ideal, with their translation, rigid rotation, symmetry number and spin. Calculated vibrations are r²SCAN+rVV10's harmonic ones, of the whole molecule and of the surface's light atoms that it engages. A small imaginary one counts as real, and any under 50 cm⁻¹ is raised to that. Estimated vibrations come from a rule of ours, which turns a gas's rigid motions into soft vibrations and is fitted to calculated ones, so their prefactors are only typical ones. On 919 calculated states, most of them outside that fit, it misses the free energy's thermal part by 12% on average (about 13-fold in a rate at 280 °C), and by far more with bulky ligands, so it's shifted to match a like calculated state where there is one. Every site is taken to cover 0.2 nm², to match the calculated one, to ignore its neighbours and to trap each molecule that strikes it while it's empty. Desorption follows from that by detailed balance. “At once” marks a constant over kT/h, about 10¹³ s⁻¹, where this theory fails and no spread is given. A reaction's rate is how fast an unreacted site is converted for good, if that were its only reaction. A product can fall back until its by-product leaves, or until a further step uses it up, which is assumed to take a second. Only the time that a site spends unreacted is counted, so a rate can exceed that step's. An H atom that splits off an arriving molecule on a metal is assumed not to return. The rate includes the wait for a molecule, so it can't exceed the collisions, and methods that all reach that limit may still differ on the barrier. Tunnelling, other conformers and a weakly bound molecule's free gliding are left out, so the spread isn't the whole error. These are single steps on an ideal face, and not rates of growth.", "celsius": [150, 250, 350], "pressures_Pa": {"precursor": 10}}, "surfaces": {"Cu(111)": {"is": "bare Cu(111)", "work_function_eV": {"r²SCAN+rVV10": 4.94}}, "dried SiO₂": {"is": "dried amorphous SiO₂, with strained, exposed Si and 1.4 free OH per nm²", "note": "This is one patch of 1.5 nm² of one glass, whose sites differ from each other and from other patches'. It has strained small rings, and hollows about 5 Å deep. Its two silanols are a vicinal pair, with no hydrogen bond. One top Si is strongly flattened, and may be unusually reactive.", "slab's_band_edges_from_the_vacuum_eV": {"r²SCAN+rVV10": {"highest_filled": -8.0, "lowest_empty": -2.2}, "HSE06-D3(BJ)": {"highest_filled": -8.93, "lowest_empty": -2.02}}}}, "precursor_on_the_clean_surfaces": {"Cu(111)": {"cell": "1.48 nm², 108 atoms before the gas, 3×3 k-points and 540 eV", "whole_molecule": {"held_by": "no bond or hydrogen bond, going by distances", "shortest_distances_Å": {"its H to the face's Cu": 1.98}, "bader_charge_of_the_bound_molecule_e": 0.03, "binding_energy_eV": {"r²SCAN+rVV10": -1.19, "rev-vdW-DF2": -0.87, "optB88-vdW": -1.08, "spread": "0.32 eV (27%)"}, "vibrations": "calculated", "desorption": {"log10_prefactor_per_second_at_250_C": 18.1, "log10_rate_constant_per_second": {"r²SCAN+rVV10": [4.6, 7.2, 9.0], "rev-vdW-DF2": [8.3, 10.2, 11.5], "optB88-vdW": [5.9, 8.3, 9.8], "spread": [3.7, 3.0, 2.5]}}}, "fastest_reaction_by_r²SCAN+rVV10_at_250_C": {"equation": "Hf(MeCp)₂Me(OMe) → C₁₄H₁₉HfO* + H*, by C–H scission", "doubts": ["Some of these results are doubtful; see the notes after them."], "sort": "scission of one of its C–H bonds", "lengths_at_its_top_Å": {"C–H, parting": 1.7}, "bader_charge_of_the_gas's_atoms_at_its_end_e": -0.62, "barrier_eV": {"r²SCAN+rVV10": 1.13, "rev-vdW-DF2": 1.34, "optB88-vdW": 1.42, "spread": "0.29 eV (26%)"}, "reaction_energy_eV": {"r²SCAN+rVV10": -1.23, "rev-vdW-DF2": -0.53, "optB88-vdW": -0.6, "spread": "0.70 eV (57%)"}, "vibrations": "calculated", "log10_prefactor_per_second_at_250_C": 10.9, "notes_on_the_results": {"doubts": ["By r²SCAN+rVV10 at 250 °C its H could return within a second, so its rate holds only if that H is carried off.", "Its reaction energy is that of a lower form of the product, to which no way was calculated."]}}, "log10_rate_of_the_fastest_reaction_per_site_per_second": {"r²SCAN+rVV10": [-1.3, -1.9, -2.1], "rev-vdW-DF2": [-7.6, -6.8, -6.2], "optB88-vdW": [-6.1, -5.6, -5.2], "spread": [6.3, 4.9, 4.1]}, "other_reactions": [{"equation": "Hf(MeCp)₂Me(OMe) → Hf(MeCp)₂(OMe)* + Me*", "doubts": ["Some of these results are doubtful; see the notes after them."], "r²SCAN+rVV10": {"reaction_energy_eV": -1.2}, "notes_on_the_results": {"doubts": ["Its top is a constrained structure, and no saddle.", "At 250 °C its product mostly falls back."]}}]}, "dried SiO₂": {"cell": "1.45 nm², 95 atoms before the gas, 1×1 k-points and 540 eV", "whole_molecule": {"held_by": "1 bond between its O and the face's Si and 1 bond between its Hf and the face's O", "shortest_distances_Å": {"its O to the face's Si": 1.7, "its Hf to the face's O": 2.38}, "its_most_stretched_bond": "Hf–O, by 18%", "bader_charge_of_the_bound_molecule_e": 0.02, "binding_energy_eV": {"rev-vdW-DF2": -1.83, "optB88-vdW": -2.27, "HSE06-D3(BJ)": -2.24, "ωB97M-V": -2.4}, "vibrations": "calculated", "desorption": {"log10_prefactor_per_second_at_250_C": 21.8, "log10_rate_constant_per_second": {"r²SCAN+rVV10": [-1.8, 2.7, 5.8], "rev-vdW-DF2": [2.2, 6.0, 8.5], "optB88-vdW": [-3.1, 1.7, 4.9], "HSE06-D3(BJ)": [-2.7, 2.0, 5.2], "ωB97M-V": [-4.6, 0.5, 3.9], "spread": [6.8, 5.5, 4.6]}}}, "fastest_reaction_by_r²SCAN+rVV10_at_250_C": {"equation": "Hf(MeCp)₂Me(OMe) → Hf(MeCp)₂(OMe)* + Me*, opening one of the face's Si–O bonds", "doubts": ["Some of these results are doubtful; see the notes after them."], "sort": "scission of its Hf–Me bond", "lengths_at_its_top_Å": {"Hf–C, parting": 2.37, "O–Si, parting": 1.73, "Hf–O, forming": 2.22, "C–Si, forming": 2.52}, "bader_charge_of_the_gas's_atoms_at_its_end_e": -0.09, "barrier_eV": {"r²SCAN+rVV10": 0.85, "rev-vdW-DF2": 0.8, "optB88-vdW": 0.95, "HSE06-D3(BJ)": 0.86, "ωB97M-V": 0.93, "spread": "0.15 eV (18%)"}, "reaction_energy_eV": {"r²SCAN+rVV10": -3.45, "rev-vdW-DF2": -3.22, "optB88-vdW": -3.66, "HSE06-D3(BJ)": -3.61, "ωB97M-V": -3.55, "spread": "0.44 eV (13%)"}, "vibrations": "calculated", "log10_prefactor_per_second_at_250_C": 12.9, "notes_on_the_results": {"doubts": ["Its reaction energy is that of a lower form of the product, to which no way was calculated."]}}, "log10_rate_of_the_fastest_reaction_per_site_per_second": {"r²SCAN+rVV10": [3.1, 4.0, 3.9], "rev-vdW-DF2": [3.5, 3.4, 2.2], "optB88-vdW": [1.8, 3.7, 3.9], "HSE06-D3(BJ)": [2.9, 4.0, 4.0], "ωB97M-V": [2.2, 3.8, 4.0], "spread": [1.7, 0.6, 1.8]}, "other_reactions": [{"equation": "O–H* + Hf(MeCp)₂Me(OMe) → O–Hf(MeCp)₂Me* + MeOH", "r²SCAN+rVV10": {"reaction_energy_with_the_by_product_in_the_gas_eV": -0.88}}, {"equation": "O–H* + Hf(MeCp)₂Me(OMe) → O–Hf(MeCp)₂(OMe)* + CH₄", "r²SCAN+rVV10": {"reaction_energy_with_the_by_product_in_the_gas_eV": -2.5, "the_same_with_the_product_settled_to_a_lower_form_which_the_rates_do_not_use_eV": -2.68}}]}}, "comparison": {"about": "These are calculated steps on ideal slabs, and no forecast of whether or where a film grows, even where the methods agree. A rule that we built on such steps called 22 of 50 published cases of selective deposition rightly (44%), where always saying “no selectivity” gets 25. What follows comes from the same states as the rates above. The precursor's uptake is how often an empty site gains it for at least a second. Where the bound molecule stays that long, every collision is assumed to count, less any that a calculated saddle before that state turns back. Otherwise it's the collisions times the chance of its likeliest reaction that leaves its central atom there. It has a range where a product can fall back or carry that atom off, or where the whole molecule, if it ignored its neighbours, would fill most sites but leaves within a second, as the further step that uses that state up takes a second or no time. Where r²SCAN+rVV10 has a by-product leave within that second, its calculated exit is the further step, and gives no range.", "log10_of_the_precursor's_uptake_on_Cu(111)_over_that_on_dried SiO₂": {"r²SCAN+rVV10": ["-5.3 to -0.1", "-5.9 to -0.9", "-6.0 to -1.7"], "rev-vdW-DF2": ["-11.7 to -3.4", "-10.2 to -3.5", "-8.4 to -2.8"], "optB88-vdW": ["-10.3 to -2.1", "-9.7 to -3.1", "-9.1 to -3.6"], "spread": [6.4, 4.3, 3.1]}, "at_250_C": "By r²SCAN+rVV10, on Cu(111) the precursor is taken up by reacting (Hf(MeCp)₂Me(OMe) → C₁₄H₁₉HfO* + H*, by C–H scission), at about 10^-2 s⁻¹, or at very roughly 10^3 s⁻¹ if the product of another path (Hf(MeCp)₂Me(OMe) → Hf(MeCp)₂(OMe)* + Me*), which can fall back, is used up at once. On Cu(111) that holds only if the H that it loses doesn't return. On dried SiO₂ the precursor is taken up by reacting (Hf(MeCp)₂Me(OMe) → Hf(MeCp)₂(OMe)* + Me*, opening one of the face's Si–O bonds), at about 10^4 s⁻¹. On dried SiO₂ part of that reaction's way has no calculated top, so the rate may be too high. Its calculated uptake is left undecided between the two by r²SCAN+rVV10, but at least tenfold faster on dried SiO₂ by rev-vdW-DF2 and optB88-vdW."}, "run_times": {"about": "Measured hours of all the calculations that this pair draws on, most of which other records share. A card is a GPU.", "programs": ["dft", "dft", "PET-MAD-S 1.6.0", "dft-python", "simple-dftd3 1.7"], "r²SCAN+rVV10": {"core_hours": 1801.97}, "rev-vdW-DF2": {"core_hours": 76.42}, "optB88-vdW": {"core_hours": 66.44}, "HSE06-D3(BJ)": {"core_hours": 26.52}, "ωB97M-V": {"core_hours": 113.28, "card_hours": 0.01}, "searches, and other runs": {"core_hours": 298.15, "card_hours": 0.14}}}